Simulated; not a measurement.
{"formula": "Ba2ScSbO6", "space_group": "Fm-3m", "property": "Seebeck coefficient against doping and temperature", "of": {"carriers": "holes"}, "method": {"name": "Boltzmann equation at a constant relaxation time, on HSE06's bands with spin–orbit coupling, as our own script fitted them to its levels and r²SCAN's", "program": "The DFT code and BoltzTraP2 26.3.1"}, "notes": ["BoltzTraP2 interpolated the bands from 68 k-points that symmetry leaves distinct, and misses further points near the edges by about 1 meV.", "Each mass is that of one parabolic band with as many holes and the same conductivity or Seebeck coefficient.", "While one sign of carrier conducts, the coefficient depends on how the relaxation time changes with energy, and not on its length. The second set of values has scattering in proportion to the density of states, which in doped crystals missed measurements by more, nearly always falling short, and sometimes had the wrong sign.", "Doping only moves the Fermi level in the static crystal's bands, which is crude at 10²¹ per cm³. Phonon drag and polarons are left out, and whether the crystal can be so doped or so heated isn't calculated.", "The remaining notes are on the crystal's structure and ground state.", "The gap in r²SCAN is typically 20 to 30% too narrow, by our tests."], "caution": "Some of these results are doubtful; see the notes after them.", "values": {"net_doping_per_cm3": [1e+18, 1e+19, 1e+20, 1e+21], "seebeck_coefficient_microvolt_per_K": {"300 K": [734, 536, 339, 154], "600 K": [805, 606, 408, 212], "900 K": [841, 643, 445, 247]}, "seebeck_coefficient_with_scattering_by_density_of_states_microvolt_per_K": {"300 K": [668, 471, 280, 129], "600 K": [772, 574, 376, 188], "900 K": [812, 614, 416, 220]}, "conductivity_over_relaxation_time_1e18_per_ohm_m_s": {"300 K": [0.015, 0.15, 1.5, 14], "600 K": [0.014, 0.14, 1.4, 13], "900 K": [0.012, 0.12, 1.2, 12]}, "fermi_level_below_the_valence_band_top_eV": {"300 K": [-0.15, -0.09, -0.03, 0.05], "600 K": [-0.36, -0.24, -0.12, 0.01], "900 K": [-0.59, -0.41, -0.23, -0.04]}, "conductivity_mass_in_electron_masses": {"300 K": [1.9, 1.9, 1.9, 2.0], "600 K": [2.1, 2.1, 2.1, 2.1], "900 K": [2.3, 2.3, 2.3, 2.4]}, "seebeck_mass_in_electron_masses": {"300 K": [6.4, 6.4, 6.5, 6.3], "600 K": [5.6, 5.6, 5.6, 5.3], "900 K": [4.9, 4.9, 4.9, 4.8]}, "highest_power_factor_over_relaxation_time_1e10_W_per_m_K2_s": {"300 K": 34, "600 K": 60, "900 K": 73}, "doping_at_that_power_factor_per_cm3": {"300 K": 1e+21, "600 K": 1e+21, "900 K": 1e+21}, "seebeck_coefficient_at_that_power_factor_microvolt_per_K": {"300 K": 157, "600 K": 212, "900 K": 247}, "gap_of_these_bands_eV": 5.34}, "structure": {"cell": {"a": 8.221}, "sites": [["Ba", "8c", 0.25, 0.25, 0.25], ["Sc", "4a", 0, 0, 0], ["Sb", "4b", 0.5, 0.5, 0.5], ["O", "24e", 0.257, 0, 0]], "relaxed_in": "r²SCAN", "starting_structure": "a calculated one from the Materials Cloud three-dimensional crystals database, as copied in the data set Massive Atomic Diversity"}, "ground_state": {"method": "r²SCAN", "program": "dft", "energy_above_hull_meV_per_atom": 0, "magnetic_order": "none"}, "notes_on_the_results": {"notes": ["The bands are r²SCAN's, corrected by a fit to HSE06's own levels at 52 k-points. Near the edges the fit misses a point that is left out of it by about 1 meV, on average.", "The bands have a gap of 5.34 eV, against a gap of 4.19 eV in r²SCAN with spin–orbit coupling.", "Within 0.3 eV of their top, the valence bands have maxima at Γ (one valley, shared by 2 bands) and at Γ (one valley, 0.02 eV lower).", "The highest power factor is sought among the dopings of 10¹⁷ to 10²¹ per cm³ that give the coefficient the carriers' own sign, and leave the Fermi level within 0.5 eV of the gap. At 600 and 900 K it is still rising at one of those limits."], "on_the_method": {"known_error": "In our only tests with gaps over 1 eV in r²SCAN, on three oxides and TiCoSb, whose gaps reach 2.2 eV, it fell short of all 14 measured coefficients, typically by a third."}}, "run_times": {"this_property": ["r²SCAN+SOC single point with band energies, 3 runs (10 atoms, 4×4×4 k-mesh): from 9 s (bands at 3 k-points) to 18 s (bands at 20 k-points) on 4 vCPUs (AMD EPYC), summing to 39 s.", "r²SCAN+SOC single point with band energies (10 atoms, 4×4×4 k-mesh, bands at 77 k-points): 17 s on 16 vCPUs (AMD EPYC).", "Gaussian-process model of a hybrid's correction to the bands, 3 runs: 1 to 2 s each on 4 vCPUs (Intel Xeon), summing to 5 s.", "HSE06+SOC single point with band energies, 2 runs (10 atoms, 3×3×3 k-mesh, light settings): 62 s (bands at 20 k-points) and 78 s (bands at 28 k-points) on 16 vCPUs (AMD EPYC).", "BoltzTraP2, band interpolation and Boltzmann transport (10 atoms, 13 bands, 68 irreducible k-points): 8 s on 4 vCPUs (Intel Xeon).", "BoltzTraP2, band interpolation and search for valleys (10 atoms, 13 bands, 68 irreducible k-points): 3 s on 4 vCPUs (Intel Xeon).", "Together these used 46 vCPU-minutes."]}}